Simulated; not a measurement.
{"formula": "LiAlTe2", "space_group": "I-42d", "property": "point defect", "of": {"defect": "N on Te's site"}, "method": {"name": "HSE06 supercell at one k-point, with the atoms held where r²SCAN+rVV10 left them after a search in PBEsol, and corrected for its size", "program": "VASP 6.6.1, with our DFT code for the band gap and the permittivities, and pydefect 0.10.1 for the correction", "known_error": "Only two deep acceptors' levels were checked, which were 0.06 and 0.13 eV deeper than measured; it binds localised holes less deeply than our study in r²SCAN, by up to 2 eV in the widest gaps."}, "notes": ["Charges from +1 to −1 were calculated, in a supercell of 48 atoms whose images lie 11.6 Å apart. There, at one mean-value k-point, away from Γ, VASP relaxed seven defect structures with PBEsol, and then, with r²SCAN+rVV10, the best at each charge that the defect held. A relaxation stops, often at its first step in the second functional, once it is predicted to gain under 4 meV more in the first or 8 meV in the second, and that gain is counted. One that runs out of steps may have up to 50 meV left. The size correction (after Kumagai and Oba) uses a static permittivity of 7.4 to 8.0 by axis.", "Only the nearest neighbours are listed, so longer bonds may be left out.", "The remaining notes are on the crystal's structure and ground state.", "The gap in r²SCAN+rVV10 is typically 20 to 30% too narrow, by our tests.", "With spin–orbit coupling a gap in r²SCAN+rVV10 is usually too narrow, so it needn't be nearer the real one than the gap without."], "caution": "Some of these results are doubtful; see the notes after them.", "values": {"host_band_gap_eV": 3.08, "stable_charges": [0, -1], "further_charges_may_be_stable": true, "transition_levels": [{"charges": "0/-1", "above_valence_band_eV": 0.32, "below_conduction_band_eV": 2.76}]}, "structure": {"cell": {"a": 6.35, "c": 11.766}, "sites": [["Li", "4a", 0, 0, 0], ["Al", "4b", 0, 0, 0.5], ["Te", "8d", 0.2669, 0.25, 0.125]], "relaxed_in": "r²SCAN+rVV10", "starting_structure": "a measured one from the Crystallography Open Database"}, "ground_state": {"method": "r²SCAN+rVV10", "program": "our DFT code", "energy_above_hull_meV_per_atom": 0, "magnetic_order": "none"}, "notes_on_the_results": {"notes": ["VASP then ran HSE06 on three of the defect's structures and on the perfect cell, with the atoms held. Those are the states that were stable in r²SCAN or might become so, and the hybrid hasn't tested any other charge. The valence-band top is the perfect cell's highest level, moved by r²SCAN's step from its k-point to the true top, and the gap of 3.1 eV is HSE06's by our DFT code. These values leave out spin–orbit coupling, which narrows the ground state's gap by 0.22 eV.", "As the Fermi level rises through the gap, the defect's charge goes from 0 to −1. (0/−1) lies 0.32 eV above the valence-band top and 2.76 eV below the conduction-band bottom. No positive state was found to be stable in the gap (but no starting structure put a second hole into the first one's distortion).", "Counting from the valence-band top, the study from r²SCAN+rVV10's energies, in the same gap, has (0/−1) at 0.58 eV. That study's energy at a charge of 0 isn't plain r²SCAN's, whose self-interaction tends to spread a carrier. The trapped hole's energy is taken from its orbital, as calculated in the same structure without that carrier.", "At a charge of −1, it has 2 Al at 1.82 Å and 2 Li at 2.04 Å, where Te had 2 Al at 2.62 Å and 2 Li at 2.75 Å, and lies 0.4 Å off the site, and 2 Li atoms have moved 0.9 Å towards the defect's site. At a charge of 0, with one unpaired electron and 77% of the atoms' spin on two Te, it has 2 Al at 1.79 to 1.82 Å and 2 Li at 2.05 Å, where Te had 2 Al at 2.62 Å and 2 Li at 2.75 Å, and lies 0.4 Å off the site, and 2 Li atoms have moved 0.9 to 1.0 Å towards the defect's site.", "With self-interaction taken out, the study in r²SCAN traps a hole 0.58 eV from the valence-band top, at a charge of 0. Methods can differ by half an eV or more on such a carrier, even on one structure.", "HSE06 often makes so wide a gap too narrow, by a few tenths of an eV or, in the widest, by over 2 eV, so levels may lie further from one edge or both than is given, and one just inside the true gap may be missed."]}, "run_times": {"this_property": ["Our DFT code, r²SCAN single point, 2 runs (8 atoms): 8 s (36 k-points) and 10 s (200 k-points) on 4 vCPUs (AMD EPYC).", "Our DFT code, r²SCAN single point with band energies, 2 runs (8 atoms, 36 k-points): 7 s (bands at 10 k-points) and 14 s (bands at 49 k-points) on 4 vCPUs (AMD EPYC).", "Our DFT code, HSE06 single point with band energies (8 atoms, 75 k-points, bands at 4 k-points): 49 s on 16 vCPUs (AMD EPYC).", "Our DFT code, r²SCAN single point with band energies (8 atoms, 75 k-points, bands at 4 k-points): 7 s on 4 vCPUs (AMD EPYC).", "Our DFT code, r²SCAN DFPT Γ-point phonons, permittivity and Born charges with their ground state (8 atoms, 75 k-points, further k-points of its own for the field's response): 36 s on 16 vCPUs (AMD EPYC).", "pydefect, finite-size charge corrections, 17 runs: 2 to 4 s each on 4 vCPUs (AMD EPYC), summing to 47 s.", "Its runs, timed or not, include those on the perfect crystal, and the semilocal search for the defect's structures."]}}